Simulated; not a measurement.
{"formula": "KNa2TlCl4", "space_group": "P2/m", "property": "Bader charges", "method": {"name": "r²SCAN+rVV10, with Bader's analysis of the density", "program": "our DFT code", "known_error": "In our tests on over 100 crystals, our DFT code's and VASP's mean charges of an element differed by 0.01 e in the median, and by about 0.3 e at most, in perchlorates, where our DFT code's match a calculation with all the electrons."}, "notes": ["A Bader charge is not an oxidation state: in a salt it's usually smaller, and in an alloy it also counts how the atoms share the space.", "Our own script averages the atoms' charges, and gives any maximum of the density on a bond between two like atoms of a non-metal or metalloid to those atoms.", "The values leave out spin–orbit coupling.", "The remaining notes are on the crystal's structure and ground state.", "Without spin–orbit coupling, the gap in r²SCAN+rVV10 of a halide of Tl or Pb is typically about 10% too narrow.", "With spin–orbit coupling a gap in r²SCAN+rVV10 is usually too narrow, so it needn't be nearer the real one than the gap without."], "values": {"mean_charges_e": {"K": 0.85, "Na": 0.88, "Tl": 0.7, "Cl": -0.83}, "mean_basin_volumes_Å3": {"K": 20.7, "Na": 9.4, "Tl": 30.9, "Cl": 34.7}}, "structure": {"cell": {"a": 7.165, "b": 4.131, "c": 7.454, "beta": 108.63}, "sites": [["K", "1a", 0, 0, 0], ["Na", "1f", 0, 0.5, 0.5], ["Na", "1g", 0.5, 0, 0.5], ["Tl", "1e", 0.5, 0.5, 0], ["Cl", "2m", 0.2335, 0, 0.7133], ["Cl", "2n", 0.2566, 0.5, 0.2819]], "relaxed_in": "r²SCAN+rVV10", "starting_structure": "a calculated one from the Alexandria database"}, "ground_state": {"method": "r²SCAN+rVV10", "program": "our DFT code", "energy_above_hull_meV_per_atom": 28, "magnetic_order": "none"}, "run_times": {"this_property": ["Our DFT code, r²SCAN+rVV10 single point with Bader charges (8 atoms, 200 k-points): 32 s on 4 vCPUs (Intel Xeon)."]}}